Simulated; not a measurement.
{"formula": "Sc8CoAu2", "space_group": "C2/m", "property": "plasma frequency and Fermi velocity", "method": {"name": "r²SCAN", "program": "The DFT code and BoltzTraP2 26.3.1", "known_error": "In our tests on 28 metals, its plasma frequencies missed the measured ones by 13% in the median and were mostly too high, most of all in the magnets Fe and FeSn, at 1.7 and 2.6 times the measured."}, "notes": ["BoltzTraP2 interpolated the bands from 704 irreducible k-points. The sums over the Fermi surface are at 300 K, without spin–orbit coupling. The plasma frequency is Drude's, unscreened. All electrons are taken to have one mean free path λ, which isn't calculated. Correlations that make electrons heavier are left out.", "These are the figures of the magnetic order that is given, and can change much with that order.", "The remaining notes are on the crystal's structure and ground state.", "r²SCAN puts the magnetic metals Cr, Fe and Co too low in energy beside many of their compounds, so one that has been made can seem unstable, most of all where that element is among its competing phases.", "r²SCAN can give a metal moments that are too large, or that the real one lacks, and can choose the wrong order."], "structure": {"cell": {"a": 15.944, "b": 4.794, "c": 6.367, "beta": 109.05}, "sites": [["Sc", "4i", 0.0947, 0, 0.4355], ["Sc", "4i", 0.1593, 0, 0.9581], ["Sc", "4i", 0.3024, 0, 0.7095], ["Sc", "4i", 0.4746, 0, 0.2086], ["Co", "2a", 0, 0, 0], ["Au", "4i", 0.3169, 0, 0.2981]], "relaxed_in": "r²SCAN", "starting_structure": "a guess, made by putting other elements into a known structure and scaling its cell"}, "values": {"plasma_frequency_eV": 1.15, "rms_fermi_velocity_1e5_m_per_s": 1.46, "resistivity_times_mean_free_path_1e-16_ohm_m2": 59.9, "lowest_plasma_frequency_eV": 1.02, "highest_plasma_frequency_eV": 1.32, "resistivity_times_mean_free_path_along_best_axis_1e-16_ohm_m2": 49.4, "resistivity_times_mean_free_path_along_worst_axis_1e-16_ohm_m2": 76.6, "spin_polarisation_of_current_percent": 75}, "ground_state": {"method": "r²SCAN", "program": "dft", "energy_above_hull_meV_per_atom": 8, "magnetic_order": "ferromagnetic"}, "notes_on_the_results": {"notes": ["The plasma frequency is 1.32 eV at 19° from [10−1], 1.09 at 29° from [101] and 1.02 along b, with a root mean square of 1.15.", "The resistivity times λ is 49.4 × 10⁻¹⁶ Ω m² at 12° from [10−1], 59.6 at 31° from the normal to the ab plane and 76.6 along b, with a harmonic mean of 59.9.", "The mean plasma frequency is 1.08 eV for the majority spin and 0.41 eV for the minority spin, which add in squares. In these sums the two spins have 0.46 and 0.04 states per eV and atom, with root-mean-square velocities of 1.43 and 1.84 × 10⁵ m/s. With one relaxation time, the current's spin polarisation is 75%, in favour of the majority spin."]}, "run_times": {"this_property": ["r²SCAN single point with band energies, 6 runs (11 atoms, 512 k-points, spin-polarised): from 59 s (bands at 104 k-points) to 1.9 min (bands at 320 k-points) on 16 vCPUs (AMD EPYC), summing to 7.5 min.", "BoltzTraP2, band interpolation and Boltzmann transport, 3 runs (11 atoms): from 4 s (14 bands, 104 irreducible k-points) to 6 s (16 bands, 704 irreducible k-points) on 4 vCPUs (Intel Xeon), summing to 15 s.", "Together these used 2.0 vCPU-hours."]}}